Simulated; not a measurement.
{"formula": "Tl2UO2F4", "space_group": "C2/m", "property": "orbital make-up of the electronic states", "method": {"name": "r²SCAN+rVV10, with Löwdin's projections of the states", "program": "our DFT code", "known_error": "In our tests on 61 crystals, our DFT code and VASP agreed within 0.05 eV on a centre and 1 point on a share nine times in ten, but another choice of orbitals often changes a share by 10 to 60% of itself, and typically moves a centre by 0.1 eV, or by 0.3 for an early metal's d and 0.7 for a metal's p."}, "notes": ["Our DFT code projects the states on free atoms' orbitals, made orthogonal by Löwdin's method, and our own script averages over energy, so counts and shares are approximate.", "A shell's centre is the mean energy of the middle 80% of its filled states, over all its element's atoms, and its marks are the means around their 10% and 90% points. Its count includes its share of the bonds, so a formally empty shell has one too.", "What a shell has below the lowest energy that is counted, as in the 2s bands of N, O and F, is left out, so its count can be short.", "Energies are from the valence-band top, and states are counted down to −12 eV, or −17 for Tl 6s. A shell may have gaps between its marks, so its centre is a mean and needn't be a level. Weight in a distant band can pull a mark far out, and the centre too.", "In reality the 5f states of U are much changed by spin–orbit coupling and by correlation, which are left out, so their figures are only a rough guide.", "The shares of the highest filled and the lowest empty state are means over any states that are degenerate with them. Those within 0.3 eV can differ, since a flatter band nearby can outweigh that state.", "The rest of the states lies in shells that aren't named, such as most elements' outer s, or in no orbital, as between the atoms. Most metals' empty p shells aren't projected on, so their neighbours' counts and shares take in part of that weight.", "The d shell of U is wide enough to take in part of the neighbours' states, so its weight in the filled states can be too high.", "These states are calculated without spin–orbit coupling, which would split Tl 6p.", "The remaining notes are on the crystal's structure and ground state.", "Where empty 5f levels set the gap, that in r²SCAN+rVV10 can be far narrower than a hybrid functional's, and we haven't tested it against measurement.", "With spin–orbit coupling a gap in r²SCAN+rVV10 is usually too narrow, so it needn't be nearer the real one than the gap without."], "values": {"filled_shells": {"Tl 6s": {"electrons_per_atom": 1.8, "centre_eV": -1.96, "lower_mark_eV": -4.8, "upper_mark_eV": -0.4}, "Tl 6p": {"electrons_per_atom": 0.4, "centre_eV": -3.39, "lower_mark_eV": -5.8, "upper_mark_eV": -1.1}, "U 6d": {"electrons_per_atom": 1.6, "centre_eV": -3.7, "lower_mark_eV": -4.7, "upper_mark_eV": -2.0}, "U 5f": {"electrons_per_atom": 2.6, "centre_eV": -1.99, "lower_mark_eV": -3.7, "upper_mark_eV": -0.4}, "O 2p": {"electrons_per_atom": 4.4, "centre_eV": -2.28, "lower_mark_eV": -4.4, "upper_mark_eV": -1.0}, "F 2p": {"electrons_per_atom": 5.5, "centre_eV": -2.99, "lower_mark_eV": -4.3, "upper_mark_eV": -1.5}}, "shares_within_0.3_eV_of_the_valence_band_top_percent": {"Tl 6s": 32, "F 2p": 23, "U 5f": 20, "O 2p": 18, "Tl 6p": 2, "the rest": 5}, "shares_within_0.3_eV_of_the_conduction_band_bottom_percent": {"U 5f": 99}, "shares_of_the_highest_filled_state_percent": {"F 2p": 33, "Tl 6s": 29, "U 5f": 19, "O 2p": 13, "Tl 6p": 2, "the rest": 4}, "shares_of_the_lowest_empty_state_percent": {"U 5f": 99}}, "structure": {"cell": {"a": 10.413, "b": 6.322, "c": 4.732, "beta": 92.18}, "sites": [["Tl", "4i", 0.3363, 0, 0.6702], ["U", "2a", 0, 0, 0], ["O", "4i", 0.14, 0, 0.2416], ["F", "8j", 0.0896, 0.2565, 0.7644]], "relaxed_in": "r²SCAN+rVV10", "starting_structure": "a calculated one, made by putting other elements into a structure from the Materials Project or the Crystallography Open Database and relaxing it with the learned potential PET-OMat"}, "ground_state": {"method": "r²SCAN+rVV10", "program": "our DFT code", "energy_above_hull_meV_per_atom": 0, "magnetic_order": "none"}, "run_times": {"this_property": ["Our DFT code, r²SCAN+rVV10 single point with density of states (9 atoms, 150 k-points, 1,200-point k-mesh for the density of states): 19 s on 16 vCPUs (AMD EPYC)."]}}